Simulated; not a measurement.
{"formula": "Gd3FeAlS7", "space_group": "P6_3", "property": "electric field gradients and quadrupole couplings", "method": {"name": "r²SCAN", "program": "dft", "known_error": "In our tests on 74 crystals, none a known magnet or with a U, 83 quadrupole couplings lay typically 10% from the measured ones, but small ones can be far off, and in four salts with nearly degenerate d orbitals Fe's Mössbauer splittings were mostly 1.6 to 3 times too large."}, "notes": ["The gradients are for atoms at rest. Vzz is the tensor's principal value of largest size. A coupling is the size of eQVzz/h, for the isotope's tabulated quadrupole moment Q (Stone, IAEA, INDC(NDS)-0833, 2021). A site's number counts its element's sites in the structure's order.", "Spin–orbit coupling is left out, which can move the gradients at and beside Gd. In our tests it moved some heavy elements' by next to nothing, and Bi's in Bi₂Se₃ by over half.", "The gradient at Gd is less sure than the known error says: in our tests on three metals, Gd's was 0.4 to 1.6 times the measured one.", "The remaining notes are on the crystal's structure and ground state.", "r²SCAN can choose the wrong magnetic order, or give one to a crystal that really has none."], "caution": "The crystal's structure or ground state is in some doubt; see the notes after the results.", "values": {"sites": {"Gd": {"Vzz_1e21_V_per_m2": -12.1, "asymmetry": 0.36, "isotope": "155Gd", "quadrupole_coupling_size_MHz": 371, "highest_NQR_line_MHz": 190}, "Fe": {"Vzz_1e21_V_per_m2": 15.1, "asymmetry": 0.26}, "Al": {"Vzz_1e21_V_per_m2": -0.21, "asymmetry": 0.54, "Vzz_axis": "towards a neighbouring S", "isotope": "27Al", "quadrupole_coupling_size_MHz": 0.761, "highest_NQR_line_MHz": 0.217}, "S1": {"Vzz_1e21_V_per_m2": 4.4, "asymmetry": 0.02, "isotope": "33S", "quadrupole_coupling_size_MHz": 7.38, "highest_NQR_line_MHz": 3.69}, "S2": {"Vzz_1e21_V_per_m2": 2.58, "asymmetry": 0.25, "isotope": "33S", "quadrupole_coupling_size_MHz": 4.32, "highest_NQR_line_MHz": 2.18}, "S3": {"Vzz_1e21_V_per_m2": -3.18, "asymmetry": 0.78, "isotope": "33S", "quadrupole_coupling_size_MHz": 5.34, "highest_NQR_line_MHz": 2.93}}}, "structure": {"cell": {"a": 9.702, "c": 6.155}, "sites": [["Gd", "6c", 0.1531, 0.3773, 0], ["Fe", "2a", 0, 0, 0.3249], ["Al", "2b", "1/3", "2/3", 0.4238], ["S", "2b", "1/3", "2/3", 0.7859], ["S", "6c", 0.0924, 0.5706, 0.2719], ["S", "6c", 0.1, 0.2357, 0.5839]], "relaxed_in": "r²SCAN", "starting_structure": "a calculated one from the Open Quantum Materials Database"}, "ground_state": {"method": "r²SCAN", "program": "dft", "energy_above_hull_meV_per_atom": 8, "magnetic_order": "ferrimagnetic", "kind_of_order_is_decided_in_this_method": false}, "notes_on_the_results": {"notes": ["The gradients are those of the magnetic state, whose order, uneven filling of the orbitals or slight distortion can give a site a gradient or an asymmetry that the structure's symmetry forbids. Where it makes a site's atoms differ, the largest is given. Vzz runs from −12.1 to −10.9 at Gd, from +2.48 to +2.58 at S2 and from −3.18 to −2.12 at S3. An NQR line leaves out the hyperfine field of that order, which would split it.", "The remaining notes are on the crystal's structure and ground state.", "The magnetic order is undecided, since the lowest states are too close to rank with confidence.", "In its magnetic order, a distortion strains the crystal by up to 0.4% and shifts atoms by up to 0.03 Å, which is averaged out in the structure that is given.", "Without a U, the gap in r²SCAN of a compound with moments on an open d shell can be several times too narrow."]}, "run_times": {"this_property": ["r²SCAN single point with electric field gradients, 2 runs (24 atoms, 96 k-points, spin-polarised): 4.4 to 6.8 min each on 16 vCPUs (AMD EPYC).", "r²SCAN single point (24 atoms, 96 k-points, spin-polarised): 7.2 min on 16 vCPUs (AMD EPYC).", "Together these used 4.9 vCPU-hours."]}}